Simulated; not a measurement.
{"property": "binding energies and charge levels of a defect pair", "host": "zinc-blende AlAs", "formula": "AlAs", "space_group": "F-43m", "defect": "Be on a site of Al next to Te on a site of As", "symbol": "Be_Al–Te_As", "method": "The defects' values and the gaps are calculated by DFT, and not measured. The main ones are the hybrid HSE06's, with r²SCAN's beside them where those were obtained. The program is the DFT code, a plane-wave PAW code, at 420 eV, with one mean-value k-point in each supercell. In every functional the cell is held at r²SCAN's lattice, and the host's sites and the distances between them are r²SCAN's. At each charge r²SCAN relaxed many starts in the small cell (sites, bonds made or broken, spins and random moves), and the best of those in the main cell. HSE06 then relaxed the best few at the charges that might be stable, with further starts where a carrier might settle on one atom. In the main cell the lowest states' energies add r²SCAN's change from that k-point to a 2×2×2 mesh. Charged cells have Kumagai and Oba's correction (Phys. Rev. B 89, 195205), by our own code, with the static permittivity. Band edges are the perfect crystal's in the same functional, a hybrid's from a coarse mesh plus r²SCAN's change to a fine one, and they aren't shifted to the measured gap. As a check of the size, r²SCAN's lowest structures were relaxed again in the large cell. There is no spin–orbit coupling, dispersion term or vibrational energy. Each run's spin is collinear and fixed. Open shells with no net spin were tried only on dangling bonds in a covalent crystal, or where some moments had turned over by themselves. Holes on separate anions were mostly tried only with parallel spins, so their net spin is undecided.", "known_error": "Against 60 measured levels of pairs, most of them in Si and none a deep one in an oxide, this method's HSE06 missed by 0.09 eV on average and by at most 0.42, so close levels or spins may be in the wrong order, and 14 of the 60 came out metastable or at or beyond a band's edge. Against 18 measured binding energies HSE06 missed by 0.21 eV on average and by at most 0.74, nearly always binding too strongly. Other functionals' values weren't checked against measurements. Levels in wide-gap oxides and nitrides are probably less sure, since they move with the share of exact exchange. The large cell moved about 95% of r²SCAN's levels and bindings by 0.09 eV or less, though it tends to move a layered host's further. Searching 61 defects again, with three times the random moves, found a lower state in HSE06 for 5 of them, by 0.2 to 0.5 eV, and at 7 of 183 stable charges.", "definitions": "The two parts are nearest neighbours of their kinds of site, and an interstitial lies beside its partner or on an atom beside it. A binding energy is the separate parts' energy less the pair's, so it's positive where they attract. At a fixed charge the parts share it in the cheapest way that their counted states allow, which may leave a hole (h⁺) or an electron (e⁻) to the crystal. At a given Fermi level each has its own stable charge, and electrons come and go at that level. A neutral defect is the lowest of its neutral state and its charged ones with their carriers given to the crystal, at the band's edge or self-trapped. Each charge has the lowest sites, shape and spin that were found for it, so a level may join states on unlike sites. Levels are thermodynamic. Stable charges, structures and unlabelled values are HSE06's. A level at or just beyond an edge is of a localised state, and may lie inside the real gap, above all where HSE06's is too narrow. Another functional's values are for the same charges, from its own valence band, and may lie outside its own gap. They're left out where no such state was obtained in it, or its lowest isn't counted. A state isn't counted if a carrier has over 30% of its weight spread on the far half of the atoms, so shallow, hydrogen-like levels are missing, and such a donor or acceptor shows as charged across the gap. Nor is one in which the host breaks down at an extreme charge, by joining its anions with more holes than the parts bring or by further atoms leaving their sites, though most that have a milder charge's shape do count, as do most pairs with v_O at +2. Such states weren't searched in full. A state's energy is its cell's less the perfect cell's, with its electrons exchanged at the valence band's top and no reservoir for its atoms. Its nearest atoms are in Å from its middle. An atom's moment is the spin in its share of the cell, which can be a neighbour's dangling bond's. A small v is a vacancy.", "notes_with_values_in_HSE06_unless_they_name_another_method": [], "band_gap_eV": {"HSE06": 2.09, "r2SCAN": 1.82}, "binding_energies": {"at_fixed_charge": [{"reaction": "Be_Al(-1) + Te_As(+1) → Be_Al–Te_As(0)", "binding_eV": {"HSE06": 0.63, "r2SCAN": 0.64, "r2SCAN_in_the_large_cell": 0.63}}], "by_fermi_level_in_HSE06": [{"fermi_level": "the valence band's top", "reaction": "Be_Al(-1) + Te_As(+1) → Be_Al–Te_As(0)", "binding_eV": {"HSE06": 0.63}}, {"fermi_level": "mid-gap", "reaction": "Be_Al(-1) + Te_As(+1) → Be_Al–Te_As(0)", "binding_eV": {"HSE06": 0.63}}, {"fermi_level": "the conduction band's bottom", "reaction": "Be_Al(-1) + Te_As(+1) → Be_Al–Te_As(0)", "binding_eV": {"HSE06": 0.63}}], "between_neutral_defects_in_HSE06": {"binding_eV": {"HSE06": 2.72}, "with_their_carriers_in_the_crystal": ["Be_Al(-1)", "Te_As(+1)"]}, "further_apart_in_r2SCAN": {"charge": 0, "about": "Some pairings beyond nearest neighbours, on the nearest pair's kinds of site, each relaxed once at its spin, with no search. A negative energy means that it's bound more strongly.", "pairings": [{"sites_apart_Å": 4.71, "energy_above_the_nearest_pair_eV": {"r2SCAN": 0.32}}]}}, "stable_charges_in_HSE06": [0], "charge_transition_levels": [], "parts_alone": {"Be_Al": {"stable_charges_in_HSE06": [-1], "charge_transition_levels": []}, "Te_As": {"stable_charges_in_HSE06": [1], "charge_transition_levels": []}}, "states": [{"method": "HSE06, with r²SCAN's change to the finer mesh in its energy", "charge": 0, "stable_for_fermi_levels_eV": [0.0, 2.09], "net_spin_μB": 0, "structure": "One Be lies on a 4-fold site of Al, with 3 As at 2.27 Å and 1 Te at 2.54 Å. One Te lies on a 4-fold site of As, with 1 Be at 2.54 Å and 3 Al at 2.67 Å. Those two atoms are 2.54 Å apart.", "energy_eV": {"HSE06": -1681.418}, "of_which_Kumagai_Oba_correction_eV": 0, "nearest_atoms": ["Be 0.73 0.73 -0.73", "Te -0.73 -0.73 0.73", "As 1.96 1.96 0.72", "As 1.96 -0.72 -1.96", "As -0.72 1.96 -1.96", "Al -2.32 0.71 2.32", "Al -2.32 -2.32 -0.71", "Al 0.71 -2.32 2.32"]}], "search": {"charges_tried": [-2, -1, 0, 1, 2], "r2SCAN_relaxations_in_the_small_cell": 191, "r2SCAN_relaxations_in_the_main_cell": 9, "HSE06_relaxations": 1}, "host_crystal": {"lattice": "relaxed in r²SCAN", "primitive_cell_Å": ["2.8390 -2.8390 0.0000", "-2.8390 0.0000 -2.8389", "2.8390 2.8390 0.0000"], "atoms_Å": ["Al 0.0000 0.0000 0.0000", "As 1.4195 -1.4195 -1.4195"], "static_permittivity_in_r2SCAN_xx_yy_zz": [10.2, 10.2, 10.2], "supercells": {"small": {"atoms": 64, "nearest_image_Å": 11.4}, "main": {"atoms": 216, "nearest_image_Å": 17.0, "matrix": [[-3, -6, -3], [-3, 0, 3], [-3, 0, -3]], "k_point": [0.23, -0.23, -0.25]}, "large": {"atoms": 512, "nearest_image_Å": 22.7}}}, "run_times": ["search of many r²SCAN relaxations, four at a time, in the small cell, 9 runs (64 atoms): 402 to 1,480 s each on 16 vCPUs (AMD EPYC).", "r²SCAN relaxation, in the main cell, 11 runs: 5 to 12 s each on one H100.", "HSE06 band edges, in the primitive cell (2 atoms): 7 s on 32 vCPUs (AMD EPYC).", "r²SCAN band edges, in the primitive cell, 2 runs (2 atoms): 5 to 24 s each on 32 vCPUs (AMD EPYC).", "HSE06 relaxation, in the main cell, 2 runs: 11 to 13 s each on one H100.", "r²SCAN single point, in the main cell on 2×2×2 k-points, 5 runs: 8 to 9 s each on one H100.", "r²SCAN single point, in the main cell: 5 s on one H100.", "r²SCAN relaxation, in the large cell, 2 runs: 11 to 17 s each on one H100."]}